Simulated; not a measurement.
{"series": "A molecule parts over two of the surface's atoms (the etchant: HF; the proton's relay: none; the earlier steps: 1 × HF on one cation; the atoms to which its halves are drawn: a cation and P)", "what_changes": "the surface and its site", "about": "These values are gathered from the members' own records, and the series may have further members that aren't given here. A pair of members is compared in the methods that have both. The methods disagree on it if two put it in opposite orders, each by more than any stated margin, and it's otherwise too close to tell if one is within that margin. Signs are counted likewise. A percentage is null where the mean size is within the margin. Agreement between methods doesn't show that they're right.", "quantities": [{"quantity": "the adsorption energy, in eV", "methods_and_checks": ["Plane-wave PAW DFT on slabs in the DFT code, with no zero-point terms. A learned potential proposed the structures, r²SCAN+rVV10 converged them, and any other method is a single point on those. This sort of step hasn't been checked against measurements. Where 17 saddles from the same search were set against experiments, mostly for small molecules on silicon and metals, r²SCAN+rVV10's energy from the gas was off by 0.38 eV on average (70% of their mean size), and too low in 16. RPBE has no dispersion term, so can put a state that dispersion binds, as it does a large adsorbed molecule, far too high. The methods' agreement is therefore also counted without it."], "members": [{"member": "bare GaP(110); Ga and P", "note": "Its own record lists a doubt.", "r²SCAN+rVV10": -1.07, "HSE06-D3(BJ)": -0.95, "rev-vdW-DF2": -0.92, "RPBE": -0.52, "ωB97M-V": -1.0}, {"member": "bare InP(110); In and P", "note": "Its own record lists a doubt. In its path's product the new halogen lies nearer to a second cation, In53.", "r²SCAN+rVV10": -1.28, "HSE06-D3(BJ)": -1.15, "rev-vdW-DF2": -1.11, "RPBE": -0.74, "ωB97M-V": -1.2}], "agreement": {"margin": 0.03, "all methods but RPBE": {"on_each_member's_sign": {"agree": 2, "disagree": 0}, "on_each_pair's_order": {"agree": 1, "disagree": 0}}, "all methods": {"on_each_member's_sign": {"agree": 2, "disagree": 0}, "on_each_pair's_order": {"agree": 1, "disagree": 0}}, "HSE06-D3(BJ) against r²SCAN+rVV10": {"on_each_member's_sign": {"agree": 2, "disagree": 0}, "on_each_pair's_order": {"agree": 1, "disagree": 0}, "mean_difference": 0.125, "mean_absolute_difference_as_percent_of_the_mean_size": 10.6, "mean_absolute_difference_in_changes_between_members_as_percent_of_their_mean_size": 4.8}, "rev-vdW-DF2 against r²SCAN+rVV10": {"on_each_member's_sign": {"agree": 2, "disagree": 0}, "on_each_pair's_order": {"agree": 1, "disagree": 0}, "mean_difference": 0.16, "mean_absolute_difference_as_percent_of_the_mean_size": 13.6, "mean_absolute_difference_in_changes_between_members_as_percent_of_their_mean_size": 9.5}, "ωB97M-V against r²SCAN+rVV10": {"on_each_member's_sign": {"agree": 2, "disagree": 0}, "on_each_pair's_order": {"agree": 1, "disagree": 0}, "mean_difference": 0.075, "mean_absolute_difference_as_percent_of_the_mean_size": 6.4, "mean_absolute_difference_in_changes_between_members_as_percent_of_their_mean_size": 4.8}, "RPBE against r²SCAN+rVV10": {"on_each_member's_sign": {"agree": 2, "disagree": 0}, "on_each_pair's_order": {"agree": 1, "disagree": 0}, "mean_difference": 0.545, "mean_absolute_difference_as_percent_of_the_mean_size": 46.4, "mean_absolute_difference_in_changes_between_members_as_percent_of_their_mean_size": 4.8}}}]}